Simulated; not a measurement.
{"film": "amorphous Ga–Zn oxide (Ga:Zn = 1:1)", "defect": "an oxygen vacancy", "method": "Plane-wave PAW DFT in VASP 6.6.1, with the potentials In_d, Ga_d_GW, Zn, O and H, at 450 eV, in a periodic amorphous cell of about 72 metal atoms, made self-consistent at the one k-point (¼, ¼, ¼). Each run begins with a rough one in PBEsol, which in a charged cell gives a BRMIX warning, as it starts from neutral atoms. Every run is a single point at a structure that r²SCAN relaxed in our DFT code, in a cell that a learned potential had quenched. A defect's structure is a minimum from a search about one site. It needn't be the lowest there, nor its charge the stable one. The cell has one defect for about 100 O, and a uniform background cancels any charge. Its O are matched to the perfect film's by the least movement, which also names any vacant site, and a distance from the defect is from the nearest of that site and its H. r²SCAN and LAK are meta-GGAs, and HSE06 is a screened hybrid. A shift is a core electron's binding energy, as XPS sees it, less its element's mean in the perfect cell. An initial-state shift has no hole, and is that of the depth of r²SCAN's 1s level, for the metals too. A shift with the hole comes from the cost in total energy of taking an electron from one atom's O 1s, In 3d, Ga 2p or Zn 2p shell and out of the cell, while the valence electrons relax, without spin, and the atoms and the other core electrons are held. That cost less the 1s level's depth is set against its mean over eight O, or two atoms of that metal, drawn at random from the perfect cell, and the difference is added to the initial-state shift. A defect's cell is aligned with the perfect one on the levels of the half of the atoms that lie furthest from the defect. The atoms described are any hydroxyl's O, the nearest metal to any H on metal and, where electrons are trapped, the nearby metal or pair of metals whose spheres gain most s electrons in r²SCAN. Beside an H, those must also match the metals that hold the electrons in our DFT code. If that leaves no O or no metal, the most changed one is added, which is that within 4 Å whose 1s level the defect moves most, up or down. In, Ga and Zn count as bonded to O within 2.65, 2.35 and 2.5 Å, and to H within 2.45, 2.2 and 2.25, and H to O within 1.3.", "film's_making": "The film is modelled by 8 cubic, periodic and stoichiometric cells of 162 atoms, with no surface and no hydrogen of their own. A learned potential cooled each from a melt, at 10 K/ps from 1,900 to 700 K, at no pressure. r²SCAN relaxed the cells to zero pressure, though a cube keeps a shear stress of about 1 GPa, and aged them: it put a vacancy (neutral, and +2) or a proton at each O, or a hydride beside each metal atom, relaxed, undid that and relaxed again, and kept any form that was over 0.04 eV lower with no O–O or metal–metal bond. A wider search can still find lower ones. A sputtered or ALD film isn't made so, and its structure may differ.", "known_errors": "An initial-state shift can have the wrong sign beside a defect: in our first 450 or so defects, r²SCAN's hole added 0.4 to 1.0 eV at a hydroxyl, and took 0.3 to 1.0 eV from a metal with trapped electrons, 0.2 ± 0.1 from a hydride's metal and 0.1 ± 0.2 from an O beside a vacancy. Beside a charged defect that was alone, with no free carriers, the shifts would be roughly 0.2 eV higher for each positive charge and lower for each negative one, which can be 100% of them, and that isn't added. The few drawn atoms leave the zero of the shifts with a hole unsure by about 0.04 eV, or 8% of a shift of 0.5 eV. In five defects' cells, a cutoff of 600 eV or four k-points moved r²SCAN's shifts by at most 0.01 eV, or 2% of their mean size. Between gases, such shifts were within about 5% of those of PySCF with all electrons, though each metal had only two or three gases. No larger cell was tried, and no second code has repeated a film.", "lab_check": "Against hydroxyls' measured O 1s shifts in eight crystalline hydroxides and oxyhydroxides, r²SCAN's were 14% (0.16 eV) off on average, mostly too small, which passes our bar of 25%. LAK's and HSE06's were 12% off. In amorphous InGaZnO₄, ZnGa₂O₄ and ZnAl₂O₄, seven separations of O 1s from a metal's line, less the same in that metal's own oxide, were 92% (0.23 eV) off in r²SCAN, which misses that bar, though the sources themselves scatter by 0.1 to 0.3 eV. The shifts of metal–metal bonds in GaSe and InSe had the right sign and were 33% too small, but are too few for a test. No shift at a vacancy or a hydride was checked.", "series": "XPS shifts: oxygen vacancies in amorphous Ga–Zn oxide (Ga:Zn = 1:1)", "cell": {"name": "cell 8, site 161", "atoms_with_no_defect": "Ga36 Zn36 O90", "side_Å": 12.65, "film's_density_g/cm³": 5.17}, "charge": "+2", "metals_about_the_vacant_site_in_the_perfect_film": "Ga3", "atoms_within_4_Å_of_the_defect_or_described_below,_by_their_numbers_in_this_cell,_xyz_in_Å": "the vacant site: 0.00 0.00 0.00; O 87: 1.02 0.85 -0.87; Ga 11: 0.20 -0.65 -1.65; Ga 10: 0.44 1.56 0.85; O 93: -1.25 0.88 1.02; O 110: -1.20 -1.64 -0.82; Ga 3: -2.02 -0.74 0.66; O 154: 1.87 1.58 1.99; O 95: -0.46 0.13 -3.15; O 91: 1.43 -1.96 -2.08; O 103: 3.15 -0.67 0.43; O 122: 0.28 3.26 0.14; Zn 39: 0.59 2.74 -1.71; Zn 68: 3.17 0.90 -0.65; Zn 63: 2.74 -2.18 -0.59; O 144: 0.46 -0.18 3.54; Zn 60: -2.77 2.24 0.59; O 141: -2.27 -2.08 1.92; O 76: -3.69 -0.39 0.05; O 140: -2.79 2.05 -1.38; Zn 48: -1.84 1.46 -2.99; Zn 38: 0.59 -2.02 3.21; O 111: 0.04 -3.42 2.01", "about_this_form": ["The perfect film here is a lower form of the cell, to which the search for this defect led, though the drawn atoms are the first form's.", "The film doesn't go back once this defect is undone, so its changes include a lasting rearrangement."], "atoms": [{"line": "O 1s of atom 110", "is": "the most changed O within 4 Å", "neighbours_(and_how_many_O_each_metal_has)": "Ga at 1.91 Å (4 O), Ga at 1.92 Å (4 O), Ga at 1.98 Å (4 O)", "from_the_defect_Å": 2.19, "in_the_perfect_film": "Ga at 1.86 Å (4 O), Ga at 1.87 Å (4 O), Zn at 1.99 Å (4 O)", "moved_from_there_Å": 0.91, "initial-state_shift_in_r²SCAN_eV": 1.07, "of_which_the_change_from_the_perfect_film_eV": 0.9, "shift_with_the_hole_eV": {"r²SCAN": 1.11, "LAK": 1.16, "HSE06": 1.18}}, {"line": "Zn 2p of atom 39", "is": "the most changed metal within 4 Å", "neighbours": "O at 1.92, 1.95, 2.02 and 2.11 Å; nearest metal Ga at 2.83 Å", "from_the_defect_Å": 3.29, "in_the_perfect_film": "O at 1.92, 1.95, 1.95 and 1.99 Å; nearest metal Ga at 2.94 Å", "moved_from_there_Å": 0.24, "initial-state_shift_in_r²SCAN_eV": 0.48, "of_which_the_change_from_the_perfect_film_eV": 0.48, "shift_with_the_hole_eV": {"r²SCAN": 0.49, "LAK": 0.52, "HSE06": 0.51}}], "other_atoms_within_4_Å": {"columns": "the atom (and its neighbours), its distance from the defect in Å, its initial-state shift in r²SCAN, and the change in that from the perfect film, in eV", "rows": ["O 87 (Ga2Zn2, was Ga2Zn) 1.59 0.84 0.66", "Ga 11 (4 O) 1.78 0.75 0.41", "Ga 10 (4 O) 1.83 0.20 0.12", "O 93 (Ga2Zn) 1.84 0.28 0.38", "Ga 3 (4 O) 2.25 0.33 -0.20", "O 154 (Ga2Zn) 3.15 0.09 0.31", "O 95 (Ga2Zn) 3.18 0.41 -0.03", "O 91 (GaZn3) 3.20 0.98 0.44", "O 103 (GaZn2) 3.25 -0.29 0.08", "O 122 (GaZn2) 3.27 -0.27 -0.08", "Zn 68 (4 O) 3.36 0.21 -0.09", "Zn 63 (4 O) 3.55 0.17 0.28", "O 144 (GaZn2) 3.57 -0.56 0.03", "Zn 60 (4 O) 3.61 0.17 0.16", "O 141 (Ga3) 3.62 0.43 0.07", "O 76 (Ga2Zn) 3.72 -0.18 -0.05", "O 140 (Zn4) 3.72 -0.29 -0.15", "Zn 48 (4 O) 3.80 -0.01 -0.17", "Zn 38 (4 O) 3.84 -0.34 -0.23", "O 111 (Ga2Zn) 3.97 -0.48 -0.12"]}, "initial-state_shifts_in_r²SCAN_of_the_cell's_89_O": {"mean_change_from_the_perfect_film_of_the_13_within_4_Å_eV": 0.19, "greatest_eV": {"here": 1.07, "at_the_same_sites_in_the_perfect_film": 0.95}, "number_over_+0.8_eV": {"here": 5, "at_the_same_sites_in_the_perfect_film": 2}}, "rough_addition_to_the_shifts_beside_the_defect_if_it_were_alone,_with_no_background_or_free_carriers,_as_a_point_charge_in_the_film's_calculated_static_permittivity_eV": 0.49, "mean_seconds_for_one_hole_on_16_vCPUs,_with_the_last_two_starting_from_r²SCAN's_orbitals": {"the start in PBEsol": 378, "r²SCAN": 447, "LAK": 454, "HSE06": 3192}, "run_times": ["r²SCAN ground state, with core levels and field gradients, in VASP, 2 runs (161 to 162 atoms): 462 to 673 s each on 16 vCPUs (AMD EPYC, Intel Xeon).", "single points with a core hole in r²SCAN, then LAK, then HSE06, in VASP, 2 runs (161 atoms): 4,220 to 4,727 s each on 16 vCPUs (AMD EPYC, Intel Xeon).", "LAK ground state, with core levels and field gradients, in VASP (161 atoms): 410 s on 16 vCPUs (Intel Xeon).", "HSE06 ground state, with core levels and field gradients, in VASP (161 atoms): 3,043 s on 16 vCPUs (AMD EPYC)."]}